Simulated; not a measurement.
{"formula": "Sb2OSeS", "space_group": "C2/m", "property": "Seebeck coefficient against doping and temperature", "of": {"carriers": "holes"}, "method": {"name": "Boltzmann equation at a constant relaxation time, on r²SCAN's bands with spin–orbit coupling and without rVV10", "program": "The DFT code and BoltzTraP2 26.3.1", "known_error": "In our only tests with gaps over 1 eV in r²SCAN, on three oxides and TiCoSb, whose gaps reach 2.2 eV, it fell short of all 14 measured coefficients, typically by a third. Our checks add no k-points between the lines that a note describes, so a value can occasionally be off by several times what they show, above all where many bands cross near an edge, as in a supercell."}, "notes": ["Each mass is that of one parabolic band with as many holes and the same conductivity or Seebeck coefficient. Those are of the holes alone, and count the undoped crystal's own among them.", "The values without an axis are for grains of all orientations side by side. In so low a symmetry the axes are the conductivity's principal ones, which are found anew at each doping and temperature.", "While one sign of carrier conducts, the coefficient depends on how the relaxation time changes with energy, and not on its length. The second set of values has scattering in proportion to the density of states, which in doped crystals missed measurements by more, nearly always falling short, and sometimes had the wrong sign.", "The highest power factor is sought among the dopings of 10¹⁷ to 10²¹ per cm³ that give the coefficient the carriers' own sign, and leave the Fermi level within 0.5 eV of the gap.", "Doping only moves the Fermi level in the static crystal's bands, which is crude at 10²¹ per cm³. Phonon drag and polarons are left out, and whether the crystal can be so doped or so heated isn't calculated.", "The remaining notes are on the crystal's structure and ground state.", "The gap in r²SCAN+rVV10 is typically 20 to 30% too narrow, by our tests."], "caution": "Some of these results are doubtful; see the notes after them.", "structure": {"cell": {"a": 11.244, "b": 4.07, "c": 10.275, "beta": 103.62}, "sites": [["Sb", "4i", 0.1147, 0, 0.388], ["Sb", "4i", 0.2014, 0, 0.8669], ["O", "4i", 0.2554, 0, 0.0689], ["Se", "4i", 0.4171, 0, 0.808], ["S", "4i", 0.3355, 0, 0.4125]], "relaxed_in": "r²SCAN+rVV10", "starting_structure": "a calculated one, made by putting other elements into a structure from the Materials Project or the Crystallography Open Database and relaxing it with the learned potential PET-OMat"}, "values": {"net_doping_per_cm3": [1e+18, 1e+19, 1e+20, 1e+21], "seebeck_coefficient_microvolt_per_K": {"300 K": [609, 412, 221, 63], "600 K": [693, 494, 298, 118], "900 K": [651, 543, 346, 159]}, "seebeck_coefficient_with_scattering_by_density_of_states_microvolt_per_K": {"300 K": [568, 371, 186, 36], "600 K": [652, 454, 258, 71], "900 K": [349, 494, 301, 110]}, "seebeck_coefficient_by_axis_microvolt_per_K": {"best conducting": {"300 K": [580, 383, 191, 59], "600 K": [665, 467, 273, 118], "900 K": [570, 528, 334, 156]}, "second": {"300 K": [630, 432, 279, 46], "600 K": [718, 519, 317, 138], "900 K": [697, 541, 342, 179]}, "third": {"300 K": [685, 486, 242, 85], "600 K": [719, 521, 324, 99], "900 K": [742, 568, 370, 140]}}, "conductivity_over_relaxation_time_1e18_per_ohm_m_s": {"300 K": [0.024, 0.24, 2.3, 18], "600 K": [0.019, 0.19, 1.9, 16], "900 K": [0.016, 0.15, 1.5, 13]}, "conductivity_over_relaxation_time_by_axis_1e18_per_ohm_m_s": {"best conducting": {"300 K": [0.045, 0.44, 4.0, 23], "600 K": [0.028, 0.28, 2.6, 20], "900 K": [0.022, 0.2, 1.9, 16]}, "second": {"300 K": [0.014, 0.14, 1.5, 16], "600 K": [0.015, 0.15, 1.6, 14], "900 K": [0.013, 0.13, 1.3, 11]}, "third": {"300 K": [0.013, 0.13, 1.4, 16], "600 K": [0.014, 0.14, 1.4, 13], "900 K": [0.013, 0.12, 1.2, 10]}}, "undoped_seebeck_coefficient_microvolt_per_K": {"600 K": -600, "900 K": -460}, "undoped_seebeck_coefficient_with_scattering_by_density_of_states_microvolt_per_K": {"600 K": -960, "900 K": -679}, "undoped_seebeck_coefficient_by_axis_microvolt_per_K": {"best conducting": {"600 K": -838, "900 K": -638}, "second": {"600 K": 120, "900 K": 83}, "third": {"600 K": 832, "900 K": 698}}, "undoped_conductivity_over_relaxation_time_1e18_per_ohm_m_s": {"600 K": 0.0001, "900 K": 0.0089}, "undoped_conductivity_over_relaxation_time_by_axis_1e18_per_ohm_m_s": {"best conducting": {"600 K": 0.00025, "900 K": 0.022}, "second": {"600 K": 3.3e-05, "900 K": 0.0029}, "third": {"600 K": 2.5e-05, "900 K": 0.002}}, "undoped_carriers_of_each_sign_per_cm3": {"600 K": 1200000000000000.0, "900 K": 1.2e+17}, "fermi_level_below_the_valence_band_top_eV": {"300 K": [-0.12, -0.06, 0.0, 0.12], "600 K": [-0.3, -0.19, -0.06, 0.1], "900 K": [-0.51, -0.33, -0.15, 0.06]}, "conductivity_mass_in_electron_masses": {"300 K": [1.2, 1.2, 1.2, 1.5], "600 K": [1.5, 1.5, 1.5, 1.8], "900 K": [1.9, 1.9, 1.9, 2.2]}, "seebeck_mass_in_electron_masses": {"300 K": [2.5, 2.5, 2.5, 2.1], "600 K": [2.3, 2.3, 2.3, 2.2], "900 K": [2.3, 2.3, 2.3, 2.2]}, "highest_power_factor_over_relaxation_time_1e10_W_per_m_K2_s": {"300 K": 12, "600 K": 24, "900 K": 32}, "doping_at_that_power_factor_per_cm3": {"300 K": 2e+20, "600 K": 5e+20, "900 K": 8e+20}, "seebeck_coefficient_at_that_power_factor_microvolt_per_K": {"300 K": 162, "600 K": 168, "900 K": 179}, "gap_of_these_bands_eV": 1.21}, "ground_state": {"method": "r²SCAN+rVV10", "program": "dft", "energy_above_hull_meV_per_atom": 3, "magnetic_order": "none"}, "notes_on_the_results": {"notes": ["The undoped crystal's own electrons and holes change the coefficient by 10 μV/K or more up to 10¹⁸ per cm³ at 900 K, and the second set's often at heavier doping and lower temperature too. Those values hang on the gap, and on giving electrons and holes the same relaxation time. r²SCAN usually makes a gap too narrow. HSE06 gives these bands a gap of 1.57 eV.", "The bands have a gap of 1.21 eV, against a gap of 1.25 eV without spin–orbit coupling.", "Within 0.3 eV of their top, the valence bands have maxima at the zone-boundary point k = (1, 0, −0.5) (one valley), at a point near k = (1, 0.15, 0) (2 valleys, 0.02 eV lower), at a point near k = (0.99, 0.09, 0) (2 valleys, 0.14 eV lower) and at a point near k = (0.76, 0.28, −0.33) (4 valleys, 0.21 eV lower). Here k is in the reciprocal axes of the conventional cell. Valleys with a barrier of under 15 meV between them count as one. Where two bands cross, the interpolation can make the crossing look like a valley.", "The sums count the calculated bands' states within 1.2 eV of the band edges, with BoltzTraP2's limit on the Fermi function's argument (fd._FD_XMAX) set to 60. For the second set, our script finds the mean squared velocity at each energy in bins of 0.005 meV, on up to eight randomly shifted k-meshes.", "BoltzTraP2 interpolated the bands from 1,124 k-points that symmetry leaves distinct, and misses further points near the edges by about 1 meV. The crystal's lattice planes lie up to 10.0 Å apart, so each k-point near a band edge was put on a line of 12 across the zone, at right angles to those planes. As a check, the sums were repeated with lines of half as many, and with a Fourier series that is smoother from one line to the next, each time with other random shifts. That changes the given tables of Seebeck coefficients and conductivities by 2% or less, with a coefficient's size taken as at least 86 μV/K and at most 500.", "The undoped values hang on the gap, and the coefficient above all on the assumption that electrons and holes have the same relaxation time. At 600 K they hold only for a perfect crystal, since a real one's defects can outnumber so few carriers. At 300 K so few carriers cross the gap that they aren't given."]}, "run_times": {"this_property": ["r²SCAN single point, 2 runs (10 atoms): 15 s (48 k-points) and 16 s (180 k-points) on 4 vCPUs (AMD EPYC).", "r²SCAN single point with band energies (10 atoms, 48 k-points, bands at 90 k-points): 9 s on 16 vCPUs (AMD EPYC).", "r²SCAN single point with band energies (10 atoms, 48 k-points, bands at 20 k-points): 14 s on 4 vCPUs (AMD EPYC).", "r²SCAN+SOC single point with band energies, 4 runs (10 atoms, 48 k-points): from 18 s (bands at 53 k-points) to 58 s (bands at 183 k-points) on 16 vCPUs (AMD EPYC), summing to 2.5 min.", "r²SCAN+SOC single point with band energies, 3 runs (10 atoms, 48 k-points): from 34 s (bands at 192 k-points) to 72 s (bands at 193 k-points) on 16 vCPUs (Intel Xeon), summing to 2.4 min.", "BoltzTraP2, band interpolation and Boltzmann transport, 3 runs (10 atoms, 9 bands): from 50 s (1,124 irreducible k-points) to 75 s (896 irreducible k-points) on 4 vCPUs (AMD EPYC), summing to 3.3 min.", "BoltzTraP2, band interpolation and search for valleys (10 atoms, 9 bands, 553 irreducible k-points): 16 s on 4 vCPUs (AMD EPYC).", "Together these used 98 vCPU-minutes."]}}